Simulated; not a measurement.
{"formula": "Li15MgCd4", "space_group": "P4/mmm", "property": "plasma frequency and Fermi velocity", "method": {"name": "r²SCAN", "program": "The DFT code and BoltzTraP2 26.3.1", "known_error": "In our tests on 28 metals, its plasma frequencies missed the measured ones by 13% in the median and were mostly too high, most of all in the magnets Fe and FeSn, at 1.7 and 2.6 times the measured."}, "notes": ["BoltzTraP2 interpolated the bands from 6930 irreducible k-points. The sums over the Fermi surface are at 300 K, without spin–orbit coupling. The plasma frequency is Drude's, unscreened. All electrons are taken to have one mean free path λ, which isn't calculated. Correlations that make electrons heavier are left out.", "These are the figures of the magnetic order that is given, and can change much with that order."], "caution": "The crystal's structure or ground state is in some doubt; see the notes after the results.", "values": {"plasma_frequency_eV": 6.05, "rms_fermi_velocity_1e5_m_per_s": 9.31, "resistivity_times_mean_free_path_1e-16_ohm_m2": 12.9, "lowest_plasma_frequency_eV": 5.83, "highest_plasma_frequency_eV": 6.15, "resistivity_times_mean_free_path_along_best_axis_1e-16_ohm_m2": 12.4, "resistivity_times_mean_free_path_along_worst_axis_1e-16_ohm_m2": 14.0, "spin_polarisation_of_current_percent": 12}, "structure": {"cell": {"a": 4.271, "c": 20.689}, "sites": [["Li", "1a", 0, 0, 0], ["Li", "2e", 0, 0.5, 0.5], ["Li", "2g", 0, 0, 0.2058], ["Li", "2g", 0, 0, 0.4017], ["Li", "4i", 0, 0.5, 0.108], ["Li", "4i", 0, 0.5, 0.3037], ["Mg", "1c", 0.5, 0.5, 0], ["Cd", "2h", 0.5, 0.5, 0.2053], ["Cd", "2h", 0.5, 0.5, 0.4014]], "relaxed_in": "r²SCAN", "starting_structure": "a calculated one from the Alexandria database"}, "ground_state": {"method": "r²SCAN", "program": "dft", "energy_above_hull_meV_per_atom": 15, "magnetic_order": "ferromagnetic", "kind_of_order_is_decided_in_this_method": false}, "notes_on_the_results": {"notes": ["The plasma frequency is 6.15 eV in the ab plane and 5.83 along c, with a root mean square of 6.05.", "The resistivity times λ is 12.4 × 10⁻¹⁶ Ω m² in the ab plane and 14.0 along c, with a harmonic mean of 12.9.", "The mean plasma frequency is 4.52 eV for the majority spin and 4.02 eV for the minority spin, which add in squares. In these sums the two spins have 0.18 and 0.12 states per eV and atom, with root-mean-square velocities of 8.97 and 9.80 × 10⁵ m/s. With one relaxation time, the current's spin polarisation is 12%, in favour of the majority spin.", "The remaining notes are on the crystal's structure and ground state.", "The magnetic order is undecided, since the lowest states are too close to rank with confidence. DFT often gives a metal weak moments that the real one lacks, so this one's may not be real."]}, "run_times": {"this_property": ["r²SCAN single point with band energies, 24 runs (20 atoms, 576 k-points, spin-polarised): from 47 s (bands at 320 k-points) to 5.4 min (bands at 770 k-points) on 16 vCPUs, summing to 43 min.", "BoltzTraP2, band interpolation and Boltzmann transport, 6 runs (20 atoms, 28 bands): from 18 s (40 irreducible k-points) to 70 s (2,530 irreducible k-points) on 4 vCPUs (AMD EPYC), summing to 3.3 min.", "BoltzTraP2, band interpolation and Boltzmann transport (20 atoms, 28 bands, 6,930 irreducible k-points): 4.2 min on 32 vCPUs (Intel Xeon).", "Together these used 14 vCPU-hours."]}}